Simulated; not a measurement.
{"formula": "MnTa2S6", "space_group": "P-1", "property": "electronic permittivity and Born charges", "method": {"name": "HSE06 perturbation theory, with the ions held, on the structure from r²SCAN+rVV10, in its magnetic order", "program": "dft", "known_error": "In our tests of HSE06 on 15 magnetic insulators, beside four in which it gave no value or didn't finish, the electronic permittivity was typically 6% from the measured one, and no crystal's mean error was much over 10%, except in two compounds of Eu, whose values were 20 and 51% too high, but no tested crystal was made of layers or chains."}, "notes": ["The indices and the reflectance, at normal incidence, hold well below the gap and above the vibrations, and the polarisability is by Clausius and Mossotti's relation. A single permittivity is a mean over directions, and the single index and the reflectance follow from the mean electronic permittivity. The principal indices are listed lowest first, and the birefringence is their spread.", "Tensors have x along a and y in the plane of a and b, and a Born tensor is that of the atom at its site's listed position, with a row for each direction of the field. An element's sites are numbered in the structure's order.", "The structure's stability wasn't tested in HSE06.", "The values leave out spin–orbit coupling.", "The remaining notes are on the crystal's structure and ground state.", "r²SCAN+rVV10 can choose the wrong magnetic order, or give one to a crystal that really has none."], "caution": "Some of these results are doubtful; see the notes after them.", "values": {"electronic_permittivity": 8.7, "refractive_index": 2.95, "principal_refractive_indices": [2.235, 3.012, 3.468], "birefringence": 1.232, "reflectance_below_the_gap": 0.244, "electronic_polarisability_Å3_per_formula_unit": 32.7, "electronic_permittivity_tensor": [[11.7, -0.44, 0.87], [-0.44, 6.34, -2.04], [0.87, -2.04, 8.1]], "born_charges_e": [{"site": "Mn", "mean": 2.15, "tensor": [[2.22, -0.35, 0], [0.01, 2.03, -1.29], [-0.04, -1.95, 2.21]]}, {"site": "Ta", "mean": 5.42, "tensor": [[8.4, -0.13, 0.81], [-0.4, 2.86, -1.71], [0.93, -1.17, 4.99]]}, {"site": "S1", "mean": -2.43, "tensor": [[-3.97, 0.11, -0.31], [0.38, -1.45, 0.91], [-0.47, 0.86, -1.87]]}, {"site": "S2", "mean": -2.21, "tensor": [[-4.1, 0.02, -0.09], [-0.08, -1.47, 0.35], [-0.21, 0.48, -1.05]]}, {"site": "S3", "mean": -1.86, "tensor": [[-1.44, 0.17, -0.42], [0.1, -0.95, 1.1], [-0.23, 0.8, -3.18]]}]}, "structure": {"cell": {"a": 3.447, "b": 7.203, "c": 8.105, "alpha": 75.71, "beta": 77.91, "gamma": 89.57}, "sites": [["Mn", "1a", 0, 0, 0], ["Ta", "2i", 0.3813, 0.675, 0.3079], ["S", "2i", 0.1674, 0.5778, 0.655], ["S", "2i", 0.1711, 0.0982, 0.657], ["S", "2i", 0.4981, 0.7482, 0.0084]], "relaxed_in": "r²SCAN+rVV10", "starting_structure": "a calculated one from the Alexandria database"}, "ground_state": {"method": "r²SCAN+rVV10", "program": "dft", "energy_above_hull_meV_per_atom": 31, "magnetic_order": "antiferromagnetic"}, "notes_on_the_results": {"notes": ["Those differ slightly, which adds to the error of any difference between the runs, and can by itself fail a check.", "The field's first k-mesh was too coarse, so HSE06's response is from a finer one.", "Light that passes straight through the layers has indices of 3.012 and 3.467, which differ by 0.455.", "Where the gap without exact exchange is narrow or closed, as it is here, HSE06's electronic permittivity can be far off.", "The remaining notes are on the crystal's structure and ground state.", "The crystal's relaxation began in space group C2/m with 9 atoms in the primitive cell, and didn't keep that symmetry.", "Calculated moments can open a gap as narrow as this crystal's in one that is really a metal, as r²SCAN's do in TaSe₂, though a real gap may also be wider."]}, "run_times": {"this_property": ["HSE06 single point (18 atoms, 24 k-points, spin-polarised): 46 s on 16 vCPUs (Intel Xeon).", "HSE06 DFPT permittivity and Born charges with their ground state (18 atoms, 24 k-points, spin-polarised): 42 min on 32 vCPUs (Intel Xeon).", "PBEsol+U single point, 4 runs (18 atoms, spin-polarised): from 12 s (18 k-points, light settings) to 52 s (36 k-points) on 4 vCPUs (Intel Xeon), summing to 1.9 min.", "PBEsol+U single point (18 atoms, 120 k-points, spin-polarised): 22 s on 16 vCPUs (Intel Xeon).", "PBEsol+U search for the lowest filling of the orbitals, 2 runs (18 atoms, 8 k-points, spin-polarised, light settings): 9 to 15 s each on 4 vCPUs (Intel Xeon).", "PBEsol+U single point with band energies, 4 runs (18 atoms, 120 k-points, spin-polarised): from 29 s (bands at 47 k-points) to 37 s (bands at 194 k-points) on 16 vCPUs (Intel Xeon), summing to 2.1 min.", "HSE06 DFPT permittivity and Born charges with their ground state (18 atoms, 100 k-points, further k-points of its own for the field's response, spin-polarised): 1.7 h on 32 vCPUs (Intel Xeon).", "Together these used 78 vCPU-hours."]}}